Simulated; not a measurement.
{"material": "amorphous Zr₈₅Ba₁₅ oxynitride with 20% N", "nominal_atomic_percent": {"Ba": 5.59, "N": 12.54, "O": 50.17, "Zr": 31.69}, "how_its_cells_were_made": "The learned potential PET-MAD-S 1.6 cooled 6 melts of about 98 atoms (starting temperature 4000 to 4400 K) at 88 to 97 K/ps, with its pressure corrected to DFT's, to 45% of their starting temperature, and then to 300 K in a few ps. VASP, in r²SCAN+rVV10 without spin, then relaxed each glass's atoms and volume at 0 K. Springs kept the hot anions from pairing. So fast a quench leaves more disorder than a real glass has, and the composition may really crystallise or unmix.", "cell": "Number 4 of 6. One cell's values scatter about the glass's.", "atoms_in_the_cell": {"Ba": 6, "N": 12, "O": 48, "Zr": 30}, "structure": {"method": "A learned potential's quench, last relaxed in r²SCAN+rVV10 by our DFT code.", "cubic_cell_side_angstrom": 11.002, "positions_angstrom": {"Ba": [[8.48, 4.67, 10.86], [2.28, 8.18, 7.8], [4.98, 6.25, 9.29], [10.89, 5.06, 4.59], [5.58, 9.0, 5.49], [10.86, 0.92, 4.4]], "N": [[9.14, 10.08, 10.01], [3.11, 8.56, 2.13], [1.43, 0.14, 7.58], [4.81, 4.46, 6.81], [7.01, 10.7, 8.08], [8.26, 7.41, 9.76], [0.98, 7.04, 3.02], [8.94, 9.89, 2.02], [2.88, 10.46, 4.55], [1.44, 0.8, 0.3], [9.66, 1.02, 6.92], [9.08, 7.12, 3.98]], "O": [[4.45, 6.49, 0.75], [5.89, 1.72, 2.56], [6.38, 9.78, 10.84], [6.76, 2.39, 6.53], [4.13, 10.26, 7.3], [10.56, 5.74, 9.15], [4.26, 1.83, 4.78], [7.46, 4.38, 4.64], [10.46, 1.6, 1.86], [8.22, 2.51, 9.13], [5.67, 1.34, 9.74], [0.87, 9.29, 9.82], [0.59, 9.62, 1.52], [3.95, 8.81, 10.33], [0.93, 3.29, 8.3], [9.34, 4.17, 6.72], [5.11, 3.6, 0.15], [3.45, 7.53, 5.37], [0.1, 4.03, 0.35], [4.86, 4.07, 3.78], [6.22, 0.35, 4.81], [7.01, 4.91, 1.99], [8.44, 6.93, 6.91], [5.84, 9.9, 2.78], [3.66, 2.24, 7.91], [3.4, 0.31, 9.8], [1.44, 6.69, 10.76], [9.84, 7.44, 0.79], [2.58, 4.86, 5.21], [2.53, 3.05, 10.54], [6.37, 6.52, 5.44], [10.65, 1.26, 9.52], [10.18, 8.6, 7.88], [6.89, 7.64, 1.71], [0.74, 7.43, 5.86], [0.97, 3.11, 3.33], [5.11, 6.55, 3.25], [8.39, 9.53, 6.01], [1.95, 2.42, 5.73], [2.59, 5.47, 8.42], [5.83, 8.31, 8.17], [3.2, 2.05, 2.21], [4.09, 10.87, 1.19], [8.25, 1.51, 4.11], [6.85, 4.63, 8.48], [2.87, 4.75, 2.18], [8.03, 1.12, 0.82], [10.96, 9.32, 4.35]], "Zr": [[10.36, 0.04, 0.64], [6.33, 2.6, 4.4], [7.21, 6.3, 3.43], [1.12, 2.62, 1.35], [10.57, 10.59, 8.25], [1.19, 4.85, 9.83], [10.46, 7.63, 9.86], [4.98, 4.81, 1.76], [9.83, 8.05, 5.72], [4.46, 5.79, 5.07], [7.71, 0.7, 9.91], [4.33, 0.29, 3.24], [9.87, 2.71, 7.96], [1.77, 1.47, 9.26], [10.27, 8.28, 2.61], [2.34, 6.66, 1.59], [2.79, 3.93, 7.07], [1.94, 8.46, 4.23], [5.0, 8.58, 1.3], [8.04, 8.68, 0.4], [7.55, 5.16, 6.6], [7.73, 0.44, 6.31], [5.74, 2.95, 8.11], [3.0, 0.63, 6.28], [7.52, 0.29, 2.64], [4.14, 1.78, 0.25], [2.89, 3.2, 3.95], [2.31, 9.9, 0.35], [5.07, 10.18, 9.09], [7.85, 8.59, 8.18]]}}, "density": {"method": "The volume that VASP's r²SCAN+rVV10 gave after the learned potential's quench.", "known_error": "It was 4% from the measured density (root mean square) in 45 oxide glasses and dense films.", "g_per_cm3": 5.61}, "thermal_conductivity": {"method": "Calculated by the harmonic theory of Allen and Feldman, in r²SCAN+rVV10 without spin, by our plane-wave PAW DFT code. That relaxed the cell's atoms again at its volume, to 0.003 eV/Å, and found its force constants by perturbation theory, at 500 eV and Γ. They were interpolated to 4×4×4 wavevectors, with the long-ranged forces of the Born charges. A mode's diffusivity sums its couplings to the others by the heat flux, and we gave that sum's delta function a Gaussian's standard deviation of 1.1 meV, which is four spacings of the lower half of the modes. The modes have Bose–Einstein statistics, and the structure is frozen at every temperature. Anharmonicity, the long free paths of sound waves, any electrons' heat and a film's interfaces are left out.", "known_error": "It usually reads low, and it failed its check on films. For about 55 bulk oxide glasses at room temperature, it gave a median 0.8 of the measured value, and 0.65 to 1.1 for eight in ten. About a quarter of those were measured as diffusivities, which we multiplied by our own heat capacities. For 19 oxide and nitride films the median was 0.8 too, but that range was 0.5 to 1.6, and it predicted the changes between one laboratory's films no better than assuming none. In–Zn and In–Ga–Zn oxides read 0.45 to 0.75, and no oxide of Hf or Zr could be checked. Other temperatures are nearly unchecked, and the cold values can be much lower still, as Si₃N₄'s was at 100 K.", "at_300_k_w_per_m_k": 0.842, "along_x_y_and_z_at_300_k_w_per_m_k": [0.888, 0.808, 0.831], "by_temperature_w_per_m_k": {"100 K": 0.42, "150 K": 0.586, "200 K": 0.704, "250 K": 0.786, "300 K": 0.842, "400 K": 0.911, "500 K": 0.948, "600 K": 0.97}}, "dielectric_response": {"method": "Perturbation theory in r²SCAN+rVV10 by our DFT code, on a shifted 2×2×2 mesh, with the ions' part from the harmonic modes at Γ. One soft mode can dominate that part in a cell.", "known_error": "These weren't themselves checked against measurements. In 356 oxide cells both constants were a median 2% above those of a method in VASP, whose static constant erred by about 25% against measured oxides. That one was 1.6 to 1.8 times too high for five of nine films with much La or Zr, and only 0.4 to 0.6 of the four highest measured constants, those of Nb₂O₅, SrTa₂O₆, LaLuO₃ and a bismuth borate.", "electronic_dielectric_constant": 5.1, "static_dielectric_constant": 24.8, "mean_born_charges_e": {"Ba": 2.91, "N": -3.27, "O": -2.62, "Zr": 4.92}}, "run_times": ["r²SCAN+rVV10 relaxation, perturbation theory with a field and Allen–Feldman sums in our DFT code (96 atoms): 497 s on 16 vCPUs (AMD EPYC)."]}